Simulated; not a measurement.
{"material": "amorphous Ge₄₄In₁₁Se₂₆Te₁₉", "nominal_atomic_percent": {"Ge": 44.0, "In": 11.0, "Se": 26.0, "Te": 19.0}, "how_its_cells_were_made": "A learned potential (a NEP) cooled 6 melts of about 99 atoms (starting temperature 1200 K) at 0.7 K/ps, under 0.3 GPa, and another, PET-MAD, annealed them. VASP, in r²SCAN+rVV10 without spin, then relaxed each glass's atoms and volume at 0 K. The melts were cooled under a load, which was chosen to bring six trial glasses near their measured densities. So fast a quench leaves more disorder than a real glass has, and the composition may really crystallise or unmix.", "cell": "Number 1 of 6. One cell's values scatter about the glass's.", "atoms_in_the_cell": {"Ge": 42, "In": 10, "Se": 25, "Te": 18}, "structure": {"method": "A learned potential's quench, last relaxed in r²SCAN+rVV10 by our DFT code.", "cubic_cell_side_angstrom": 13.808, "positions_angstrom": {"Ge": [[8.76, 10.4, 2.09], [0.42, 1.72, 9.94], [0.66, 0.34, 3.35], [8.88, 11.9, 7.03], [0.15, 3.55, 1.9], [2.52, 12.76, 5.98], [7.1, 10.2, 7.76], [4.32, 2.73, 4.34], [1.28, 12.04, 8.08], [12.61, 12.3, 8.11], [2.03, 12.17, 13.76], [4.13, 11.82, 1.37], [2.82, 1.46, 6.04], [12.22, 11.45, 2.58], [3.29, 12.54, 11.62], [4.89, 5.08, 9.66], [12.69, 6.93, 7.3], [1.46, 6.62, 7.02], [6.87, 11.27, 12.6], [0.47, 3.55, 13.13], [11.99, 7.05, 13.53], [4.79, 10.45, 11.19], [8.22, 3.87, 7.75], [4.65, 10.71, 3.55], [9.92, 0.28, 3.9], [11.2, 10.91, 6.48], [12.05, 3.45, 6.12], [6.24, 0.13, 5.6], [6.13, 13.0, 0.4], [0.99, 3.69, 8.61], [0.82, 2.99, 6.25], [2.12, 13.71, 9.72], [2.43, 5.6, 9.1], [8.05, 7.19, 9.65], [12.63, 9.14, 1.13], [8.0, 5.71, 11.66], [9.75, 5.65, 13.48], [0.29, 5.94, 12.72], [6.77, 9.46, 3.26], [7.16, 1.05, 1.91], [3.11, 8.38, 12.46], [10.63, 4.11, 2.67]], "In": [[3.89, 4.39, 0.43], [6.7, 13.65, 9.99], [13.76, 9.72, 10.88], [10.8, 10.8, 12.75], [6.4, 7.72, 1.26], [3.27, 8.43, 3.26], [0.16, 5.72, 3.48], [5.64, 7.1, 6.52], [6.98, 4.6, 2.78], [10.18, 1.26, 10.69]], "Se": [[12.5, 4.63, 8.48], [8.11, 12.49, 4.72], [2.62, 3.01, 12.34], [11.54, 8.32, 11.51], [2.05, 4.97, 5.27], [4.71, 6.05, 2.82], [1.12, 9.89, 13.3], [5.67, 7.51, 9.2], [8.31, 9.53, 13.62], [9.1, 6.17, 7.81], [8.73, 6.4, 1.75], [12.81, 2.22, 11.81], [1.67, 11.97, 3.91], [11.92, 5.86, 5.14], [8.59, 12.63, 11.57], [5.36, 11.57, 9.08], [4.79, 11.74, 5.78], [2.1, 6.5, 0.43], [0.9, 6.86, 10.56], [12.26, 2.21, 3.05], [6.31, 3.12, 0.72], [4.34, 9.46, 0.58], [5.16, 0.53, 3.33], [1.74, 9.87, 8.99], [11.9, 12.7, 4.82]], "Te": [[12.52, 12.24, 10.76], [5.02, 0.64, 12.26], [5.6, 6.35, 12.64], [7.89, 8.13, 5.22], [7.77, 3.41, 10.48], [12.36, 1.11, 8.13], [5.51, 4.33, 7.05], [10.02, 12.71, 1.43], [8.85, 9.63, 9.71], [0.39, 8.56, 3.31], [3.87, 1.52, 8.51], [8.65, 3.16, 4.41], [2.51, 2.35, 2.3], [13.74, 13.51, 0.81], [10.73, 9.08, 3.23], [10.08, 3.13, 0.17], [8.56, 0.56, 7.98], [3.18, 8.45, 6.22]]}}, "density": {"method": "The volume that VASP's r²SCAN+rVV10 gave after the learned potential's quench.", "known_error": "It was about 4% under the measured density in 32 chalcogenide glasses and films.", "g_per_cm3": 5.34}, "thermal_conductivity": {"method": "Calculated by the harmonic theory of Allen and Feldman, in r²SCAN+rVV10 without spin, by our plane-wave PAW DFT code. That relaxed the cell's atoms again at its volume, to 0.003 eV/Å, and found its force constants by perturbation theory, at 300 eV and Γ. They were interpolated to 4×4×4 wavevectors. The long-ranged forces of the Born charges are left out in this cell, and the levels there are smeared by 0.05 eV. A mode's diffusivity sums its couplings to the others by the heat flux, and we gave that sum's delta function a Gaussian's standard deviation of 0.41 meV, which is four spacings of the lower half of the modes. The modes have Bose–Einstein statistics, and the structure is frozen at every temperature. Anharmonicity, the long free paths of sound waves, any electrons' heat and a film's interfaces are left out.", "known_error": "It usually reads low, and it failed its check on changes. For about 35 chalcogenide glasses and films at room temperature, it gave a median of about 0.75 of the measured value, and 0.6 to 1.15 for eight in ten. Most bulk selenides read about 0.7, as did Ge₂Sb₂Te₅, the best-measured film, while one laboratory's films and two Te-rich glasses mostly read high. It followed the changes among bulk Ge–Ga–Se glasses, but among like tellurides it did worse than assuming none. Other temperatures are unchecked, and many such glasses soften or crystallise below 600 K.", "at_300_k_w_per_m_k": 0.187, "along_x_y_and_z_at_300_k_w_per_m_k": [0.196, 0.179, 0.187], "by_temperature_w_per_m_k": {"100 K": 0.168, "150 K": 0.179, "200 K": 0.184, "250 K": 0.186, "300 K": 0.187, "400 K": 0.189, "500 K": 0.189, "600 K": 0.19}, "notes_on_the_results": {"cautions": ["Its response to a field was very uneven, or off by over 10% by the program's estimate, so it was run again without the field."]}}, "run_times": ["r²SCAN+rVV10 relaxation, perturbation theory with a field and Allen–Feldman sums in our DFT code (95 atoms): 831 s on 16 vCPUs (AMD EPYC).", "r²SCAN+rVV10 relaxation, perturbation theory and Allen–Feldman sums in our DFT code (95 atoms): 673 s on 16 vCPUs (AMD EPYC)."]}